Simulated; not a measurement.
{"formula": "Li2TiF6", "space_group": "P4_2/mnm", "property": "surface energy and band edges", "of": {"face": "(0 0 1)", "termination": "LiF2, with TiF2 at 1.39 Å beneath it as cut"}, "method": {"name": "r²SCAN on a slab, with HSE06 for the band edges that are marked so", "program": "dft", "known_error": "In our tests on ten faces, ionisation energies were on average 0.4 eV off in HSE06 and 0.8 in r²SCAN, and up to 1.1 and 1.7 too low (MgO), and seven faces' affinities 0.3 and 0.4 eV off on average, and up to 0.9 and 1.2; the surface energy is untested."}, "notes": ["The cut breaks 18.7 Li–F (2.07 Å) bonds per nm², for the two new faces together.", "The slab is bare and stoichiometric. A learned potential (PET-OMat) chose its cut and starting positions, from which r²SCAN relaxed it, with its middle held. A reconstruction may have been missed.", "The remaining notes are on the crystal's structure and ground state.", "The gap of a halide in r²SCAN is typically 25 to 35% too narrow, by our tests."], "values": {"surface_energy_J_per_m2": 0.31, "ionisation_energy_eV": 8.77, "electron_affinity_eV": 3.67, "ionisation_energy_hse06_eV": 9.92, "electron_affinity_hse06_eV": 3.14, "gap_at_face_eV": 5.11, "tensile_surface_stress_averaged_over_directions_N_per_m": 0.0, "outer_atoms_move_out_from_slab_middle_A": {"F": -0.03, "Li": -0.2}}, "structure": {"cell": {"a": 4.623, "c": 8.876}, "sites": [["Li", "4e", 0, 0, 0.3384], ["Ti", "2a", 0, 0, 0], ["F", "4f", 0.2874, 0.2874, 0], ["F", "8j", 0.3056, 0.3056, 0.3452]], "relaxed_in": "r²SCAN", "starting_structure": "a measured one from the Crystallography Open Database", "slab": {"atoms": 54, "thickness_A": 26.6, "surface_cell": {"a": 4.62, "b": 4.62, "gamma": 90.0}}}, "ground_state": {"method": "r²SCAN", "program": "dft", "energy_above_hull_meV_per_atom": 0, "magnetic_order": "none"}, "run_times": {"this_property": ["The learned potential PET-OMat, first guess at the structure, which DFT may not use (18 atoms): 15 s on 4 vCPUs (AMD EPYC).", "The learned potential PET-OMat, screening and relaxations of candidate slabs, 3 runs (at most 128 atoms): from 84 s (1 face) to 11 min (13 faces) on 16 vCPUs (AMD EPYC), summing to 16 min.", "r²SCAN relaxation in a fixed cell, 6 runs (cell with vacuum): from 9 s (36 atoms, 16 k-points, 5 steps) to 31 s (90 atoms, 8 k-points, 3 steps) on 16 vCPUs (AMD EPYC), summing to 2.2 min.", "r²SCAN single point, 5 runs (cell with vacuum): from 11 s (54 atoms, 25 k-points) to 31 s (108 atoms, 12 k-points) on 16 vCPUs (AMD EPYC), summing to 1.8 min.", "r²SCAN single point, 7 runs: from 5 s (18 atoms, 75 k-points) to 33 s (72 atoms, 4 k-points, cell with vacuum) on 4 vCPUs (AMD EPYC), summing to 1.9 min.", "r²SCAN single point with band energies, 3 runs (cell with vacuum): from 40 s (54 atoms, 25 k-points, bands at 17 k-points) to 62 s (108 atoms, 12 k-points, bands at 16 k-points) on 16 vCPUs (AMD EPYC), summing to 2.5 min.", "r²SCAN single point with band energies, 2 runs (18 atoms, bands at 1 k-point): 6 s (32 k-points) and 6 s (75 k-points) on 4 vCPUs (AMD EPYC).", "HSE06 single point with band energies (18 atoms, 32 k-points, bands at 1 k-point): 12 s on 16 vCPUs (AMD EPYC).", "HSE06 single point, 3 runs (cell with vacuum): from 25 s (36 atoms, 9 k-points) to 57 s (72 atoms, 4 k-points) on 16 vCPUs (AMD EPYC), summing to 2.1 min.", "Together these used 6.7 vCPU-hours.", "These runs were for 3 cuts of its faces together."]}}